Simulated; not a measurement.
{"formula": "Th2S3", "space_group": "Pnma", "property": "relaxed structure and ground state", "method": {"name": "PBEsol", "program": "VASP 6.6.1", "in_general": "The crystal is relaxed with density functional theory in VASP, a plane-wave PAW code, using PBEsol, a GGA functional, with spin. DFT starts from a learned potential's guess (PET-MAD or PET-OMat) where that lies near the starting structure, and from the starting structure too where the guess goes far. A few collinear magnetic orders are tried wherever a moment survives, and the relaxation keeps the starting symmetry unless such an order lowers it. All this is at 0 K, for perfectly ordered crystals, without zero-point energy, spin–orbit coupling, a Hubbard U or long-range dispersion forces. VASP gives the energies, forces and stresses, and our own optimiser moves the atoms and the cell, with the stress corrected for the finite cutoff."}, "notes": ["Thorium has no stable isotope, so this crystal is radioactive."], "values": {"volume_Å3_per_atom": 22.44, "density_g_per_cm3": 8.29, "formation_energy_eV_per_atom": -2.032, "band_gap_eV": 0.0, "magnetic_order": "none"}, "structure": {"cell": {"a": 10.787, "b": 3.899, "c": 10.67}, "sites": [["Th", "4c", 0.0142, 0.25, 0.1847], ["Th", "4c", 0.1957, 0.25, 0.5125], ["S", "4c", 0.1252, 0.25, 0.9441], ["S", "4c", 0.2755, 0.25, 0.2071], ["S", "4c", 0.4482, 0.25, 0.877]], "relaxed_in": "PBEsol", "starting_structure": "a calculated one from the Materials Project", "before_relaxation": {"space_group": "Pnma", "cell": {"a": 10.877, "b": 3.933, "c": 10.972}, "sites": [["Th", "4c", 0.0184, 0.25, 0.1841], ["Th", "4c", 0.1953, 0.25, 0.5145], ["S", "4c", 0.1241, 0.25, 0.9446], ["S", "4c", 0.2811, 0.25, 0.2023], ["S", "4c", 0.4469, 0.25, 0.8764]]}}, "notes_on_the_results": {"notes": ["Relaxed Th₂S₃: space group Pnma, 20 atoms in the primitive cell, 22.44 Å³ per atom, 8.29 g/cm³", "Neighbours: Th1 has 7 S (3 at 2.82, 2 at 2.83 and 2 at 2.86 Å) and 6 Th at 3.90 to 4.12 Å. Th2 has 8 S (7 at 2.84 to 2.92 and 1 at 3.37 Å). S1 has 5 Th (2 at 2.82, 1 at 2.83 and 2 at 2.84 Å). S2 has 5 Th (4 at 2.82 to 2.86 and 1 at 3.37 Å). S3 has 5 Th (2 at 2.86, 2 at 2.88 and 1 at 2.92 Å).", "Formation energy: −2.032 eV per atom, from fcc Th (space group Fm-3m) and orthorhombic S₈ (space group Fddd).", "Magnetism: no moments. No lower state came from starting with parallel spins.", "Band gap (PBEsol): none, so it is a metal. The density of states at the Fermi level, averaged over about 0.1 eV, is 0.63 per eV per atom."]}, "run_times": {"this_calculation": ["VASP, PBEsol single point, 4 runs (20 atoms): from 96 s (72 k-points, light settings) to 4.2 min (72 k-points, spin-polarised, light settings) on 32 vCPUs, summing to 11 min.", "The learned potential PET-OMat, finite-difference Hessian to precondition DFT's relaxation, 2 runs (20 atoms): 9 to 10 s each on 4 vCPUs (Intel Xeon).", "VASP, PBEsol relaxation, 2 runs (20 atoms): 6.5 min (108 k-points, 3 steps) and 6.9 min (40 k-points, 4 steps) on 32 vCPUs.", "VASP, PBEsol single point with band energies (20 atoms, 108 k-points, bands at 87 k-points): 5.2 min on 32 vCPUs (Intel Xeon).", "Together these used 16 vCPU-hours."]}}